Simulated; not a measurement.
{"formula": "AgTe2O6", "space_group": "P-31m", "property": "plasma frequency and Fermi velocity", "method": {"name": "r²SCAN", "program": "The DFT code and BoltzTraP2 26.3.1", "known_error": "In our tests on 28 metals, its plasma frequencies missed the measured ones by 13% in the median and were mostly too high, most of all in the magnets Fe and FeSn, at 1.7 and 2.6 times the measured."}, "notes": ["BoltzTraP2 interpolated the bands from 205 irreducible k-points. The sums over the Fermi surface are at 300 K, without spin–orbit coupling. The plasma frequency is Drude's, unscreened. All electrons are taken to have one mean free path λ, which isn't calculated. Correlations that make electrons heavier are left out."], "values": {"plasma_frequency_eV": 2.38, "rms_fermi_velocity_1e5_m_per_s": 4.37, "resistivity_times_mean_free_path_1e-16_ohm_m2": 38.3, "lowest_plasma_frequency_eV": 1.02, "highest_plasma_frequency_eV": 2.82, "resistivity_times_mean_free_path_along_best_axis_1e-16_ohm_m2": 27.2, "resistivity_times_mean_free_path_along_worst_axis_1e-16_ohm_m2": 210}, "structure": {"cell": {"a": 5.396, "c": 5.09}, "sites": [["Ag", "1a", 0, 0, 0], ["Te", "2d", "1/3", "2/3", 0.5], ["O", "6k", 0.3781, 0, 0.2886]], "relaxed_in": "r²SCAN", "starting_structure": "a calculated one from the Alexandria database"}, "ground_state": {"method": "r²SCAN", "program": "dft", "energy_above_hull_meV_per_atom": 90, "magnetic_order": "none"}, "notes_on_the_results": {"notes": ["The plasma frequency is 2.82 eV in the ab plane and 1.02 along c, with a root mean square of 2.38. On their own k-mesh, these sums have 0.16 states per eV and atom at the Fermi level.", "The resistivity times λ is 27.2 × 10⁻¹⁶ Ω m² in the ab plane and 210 along c, with a harmonic mean of 38.3."]}, "run_times": {"this_property": ["r²SCAN single point with band energies (9 atoms, 8×8×8 k-mesh, bands at 88 k-points): 19 s on 4 vCPUs (AMD EPYC).", "r²SCAN single point with band energies, 2 runs (9 atoms, 8×8×8 k-mesh): 7 s (bands at 205 k-points) and 13 s (bands at 320 k-points) on 16 vCPUs.", "BoltzTraP2, band interpolation and Boltzmann transport, 2 runs (9 atoms, 2 bands): 3 s (88 irreducible k-points) and 3 s (205 irreducible k-points) on 4 vCPUs (AMD EPYC).", "Together these used 7.0 vCPU-minutes."]}}